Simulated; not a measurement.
{"formula": "YCuSe2", "space_group": "P1", "property": "orbital make-up of the electronic states", "method": {"name": "r²SCAN, with Löwdin's projections of the states", "program": "our DFT code", "known_error": "In our tests on 61 crystals, our DFT code and VASP agreed within 0.05 eV on a centre and 1 point on a share nine times in ten, but another choice of orbitals often changes a share by 10 to 60% of itself, and typically moves a centre by 0.1 eV, or by 0.3 for an early metal's d and 0.7 for a metal's p."}, "notes": ["Our DFT code projects the states on free atoms' orbitals, made orthogonal by Löwdin's method, and our own script averages over energy, so counts and shares are approximate.", "A shell's centre is the mean energy of the middle 80% of its filled states, over all its element's atoms, and its marks are the means around their 10% and 90% points. Its count includes its share of the bonds, so a formally empty shell has one too.", "Energies are from the valence-band top, and states are counted down to −12 eV, or −17 for Y 4d and Se 4p. A shell may have gaps between its marks, so its centre is a mean and needn't be a level. Weight in a distant band can pull a mark far out, and the centre too.", "The shares of the highest filled and the lowest empty state are means over any states that are degenerate with them. Those within 0.3 eV can differ, since a flatter band nearby can outweigh that state.", "The rest of the states lies in shells that aren't named, such as most elements' outer s, or in no orbital, as between the atoms. Most metals' empty p shells aren't projected on, so their neighbours' counts and shares take in part of that weight.", "The d shell of Y is wide enough to take in part of the neighbours' states, so its weight in the filled states can be too high.", "These states are calculated without spin–orbit coupling, which would split Se 4p.", "The remaining notes are on the crystal's structure and ground state.", "r²SCAN puts Cu's and Ag's filled d levels too high, so such a compound's gap is typically 0.6 to 1.1 eV too narrow, and can close."], "caution": "The crystal's structure or ground state is in some doubt; see the notes after the results.", "values": {"filled_shells": {"Y 4d": {"electrons_per_atom": 1.8, "centre_eV": null, "lower_mark_eV": null, "upper_mark_eV": -1.0}, "Cu 3d": {"electrons_per_atom": 9.8, "centre_eV": -1.83, "lower_mark_eV": -3.3, "upper_mark_eV": -0.8}, "Se 4p": {"electrons_per_atom": 4.8, "centre_eV": -2.93, "lower_mark_eV": -4.6, "upper_mark_eV": -0.8}}, "shares_within_0.3_eV_of_the_valence_band_top_percent": {"Se 4p": 53, "Cu 3d": 40, "Y 4d": 4, "the rest": 3}, "shares_within_0.3_eV_of_the_conduction_band_bottom_percent": {"Y 4d": 69, "Se 4p": 13, "Cu 3d": 6, "the rest": 12}, "shares_of_the_highest_filled_state_percent": {"Se 4p": 60, "Cu 3d": 33, "Y 4d": 5, "the rest": 2}, "shares_of_the_lowest_empty_state_percent": {"Y 4d": 67, "Se 4p": 15, "Cu 3d": 6, "the rest": 11}}, "structure": {"cell": {"a": 5.725, "b": 5.729, "c": 7.041, "alpha": 111.76, "beta": 113.81, "gamma": 90.73}, "sites": [["Y", "1a", 0, 0, 0], ["Y", "1a", 0.2425, 0.7352, 0.5023], ["Cu", "1a", 0.5624, 0.0423, 0.3705], ["Cu", "1a", 0.5679, 0.3037, 0.867], ["Se", "1a", 0.0061, 0.5066, 0.0196], ["Se", "1a", 0.2456, 0.2298, 0.4907], ["Se", "1a", 0.4958, 0.9825, 0.9912], ["Se", "1a", 0.7534, 0.7447, 0.5186]], "relaxed_in": "r²SCAN", "starting_structure": "a calculated one from the Alexandria database"}, "ground_state": {"method": "r²SCAN", "program": "our DFT code", "energy_above_hull_meV_per_atom": 80, "magnetic_order": "none"}, "notes_on_the_results": {"notes": ["Part of Y 4d lies far down, among the s bands, which pull its lower mark down to −11.2 eV, and can pull its centre too, which comes out at −3.62 eV, so neither is given as a value.", "The remaining notes are on the crystal's structure and ground state.", "Another structure of this formula, one built by analogy with a form of CuScSe₂, in space group C2/m, lies 77 meV per atom below the crystal."]}, "run_times": {"this_property": ["Our DFT code, r²SCAN single point with density of states (8 atoms, 5×5×5 k-mesh, 1,210-point k-mesh for the density of states): 96 s on 16 vCPUs (Intel Xeon)."]}}